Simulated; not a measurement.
{"formula": "Sr5Rh2Sb", "space_group": "I4/mcm", "property": "relaxed structure and formation energy", "method": {"name": "r²SCAN", "program": "dft", "known_error": "On alloys and other crystals with few anions or none in our tests, it missed measured formation enthalpies by 0.05 eV per atom and volumes by 1.5% on average. Its competing phases and elements may have used any of our builds. Put on one zero, their energies agreed within 0.13 meV per atom in nine of ten, but about one magnetic run in fifty ended in another state."}, "notes": ["A learned potential took the relaxation's first steps, and DFT finished it. No distortion of lower symmetry was looked for, except any that an order of spins or orbitals brings, so the crystal may be unstable against one.", "The values with spin–orbit coupling rest on a further run, with no atom moved and the spins started along c. All the others leave it out.", "The hull is built from a list of measured and predicted phases of these elements, in the same method. Most of those were relaxed by a learned potential and then loosely by DFT, which in a few left the potential's cell as it was.", "In our tests the cohesive energies of 22 transition metals missed by 0.4 eV per atom on average, and a compound carries its elements' errors in proportion.", "The states at the Fermi level are averaged over about 0.1 eV.", "A label such as Sr1 counts that element's sites, in the structure's order.", "The formation energy is relative to fcc Sr (ferromagnetic in r²SCAN, unlike the real metal; the moments lower that metal by about 8 meV per Sr atom), fcc Rh and rhombohedral Sb.", "Our list of phases has no other structure of this formula, so none was compared."], "caution": "Some of these results are doubtful; see the notes after them.", "structure": {"cell": {"a": 8.182, "c": 15.162}, "sites": [["Sr", "4c", 0, 0, 0], ["Sr", "16l", 0.1713, 0.6713, 0.1333], ["Rh", "8h", 0.3852, 0.8852, 0], ["Sb", "4a", 0, 0, 0.25]], "relaxed_in": "r²SCAN", "before_relaxation": {"source": "a guess, made by putting other elements into another crystal's structure, and relaxing or resizing it with learned potentials", "space_group": "I4/mcm", "cell": {"a": 8.156, "c": 15.405}, "sites": [["Sr", "4c", 0, 0, 0], ["Sr", "16l", 0.1736, 0.6736, 0.1315], ["Rh", "8h", 0.3885, 0.8885, 0], ["Sb", "4a", 0, 0, 0.25]]}}, "values": {"formation_energy_eV_per_atom": -0.552, "energy_above_hull_meV_per_atom": 0, "cohesive_energy_eV_per_atom": 3.35, "band_gap_eV": 0.0, "states_at_fermi_level_per_eV_per_atom": 0.42, "unenhanced_sommerfeld_coefficient_mJ_per_K2_per_mol_of_atoms": 0.99, "density_g_per_cm3": 5.01, "volume_Å3_per_atom": 31.72, "magnetic_order": "ferromagnetic", "kind_of_order_is_decided_in_this_method": true, "net_moment_μB_per_formula_unit": 0.59, "formation_energy_with_spin_orbit_eV_per_atom": -0.549, "band_gap_with_spin_orbit_eV": 0.0, "states_at_fermi_level_with_spin_orbit_per_eV_per_atom": 0.42, "dimensions_of_bonding": 3, "is_polar": false, "nearest_neighbours_Å": {"Rh–Rh": 2.66, "Sr–Rh": 3.13, "Sr–Sb": 3.51}, "neighbours": {"Sr1": "4 Rh at 3.29 Å, 8 Sr at 3.64 Å and 2 Sb at 3.79 Å", "Sr2": "3 Rh (2 at 3.13 and 1 at 3.20 Å), 2 Sb at 3.51 Å and 5 Sr at 3.64 to 4.04 Å", "Rh": "1 Rh at 2.66 Å and 8 Sr (4 at 3.13, 2 at 3.20 and 2 at 3.29 Å)", "Sb": "10 Sr (8 at 3.51 and 2 at 3.79 Å)"}, "lowest_mixture_of_other_formulas": [{"formula": "Sr5Rh2", "space_group": "C2/c", "share_of_atoms": 0.51, "formation_energy_eV_per_atom": -0.195, "structure_is_from": "Alexandria"}, {"formula": "Sr5Sb3", "space_group": "P6_3/mcm", "share_of_atoms": 0.333, "formation_energy_eV_per_atom": -1.216, "structure_is_from": "the Materials Project"}, {"formula": "SrRh2", "space_group": "Fd-3m", "share_of_atoms": 0.156, "formation_energy_eV_per_atom": -0.278, "structure_is_from": "the Materials Project"}], "energy_above_that_mixture_meV_per_atom": -3}, "notes_on_the_results": {"notes": ["The relaxed crystal is itself among the listed phases, one built by analogy with a form of Y₅Rh₂Sb.", "DFT often gives a metal weak moments that the real one lacks, so this one's may not be real."]}, "run_times": {"relaxation_and_ground_state": ["The learned potential PET-MAD, first guess at the structure, which DFT may not use (16 atoms): 10 s on 4 vCPUs (AMD EPYC).", "r²SCAN single point, 6 runs (16 atoms): from 12 s (75 k-points, light settings) to 33 s (75 k-points, spin-polarised, light settings) on 4 vCPUs (AMD EPYC), summing to 2.5 min.", "r²SCAN single point, 5 runs: from 9 s (16 atoms, 200 k-points) to 48 s (32 atoms, 36 k-points, spin-polarised, light settings) on 16 vCPUs (AMD EPYC), summing to 2.1 min.", "r²SCAN relaxation, 2 runs (16 atoms, 75 k-points, 5 steps): 14 s (spin-polarised) and 15 s on 16 vCPUs (AMD EPYC).", "r²SCAN single point with band energies (16 atoms, 200 k-points, bands at 61 k-points, spin-polarised): 47 s on 16 vCPUs (AMD EPYC).", "r²SCAN single point with density of states (16 atoms, 75 k-points, 600-point k-mesh for the density of states, spin-polarised): 42 s on 16 vCPUs (AMD EPYC).", "r²SCAN+SOC single point with density of states (16 atoms, 75 k-points, 600-point k-mesh for the density of states): 83 s on 16 vCPUs (AMD EPYC).", "Together these used 97 vCPU-minutes."]}}